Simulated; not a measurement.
{"formula": "Sc2S", "space_group": "P4/nmm", "property": "magnetic ground state among collinear orders", "method": {"name": "r²SCAN", "program": "dft", "known_error": "On metals with no moment on V to Ni or in an f shell in our tests, it told rightly whether a magnet has a net moment or is an antiferromagnet in 4 of 7, gave moments to 7 of 18 that have no magnetic order, and made weak magnets' moments several times too large. Its competing phases and elements may have used one too. Put on one zero, their energies agreed within 0.13 meV per atom in nine of ten, but about one magnetic run in fifty ended in another state."}, "notes": ["The moments are spins alone, and a site's is that within a sphere whose radius is about 0.4 of its atom's shortest bond.", "A label such as Sc1 counts that element's sites, in the structure's order.", "The polarisation is averaged over about 0.1 eV."], "caution": "Some of these results are doubtful; see the notes after them.", "values": {"magnetic_order": "ferromagnetic", "kind_of_order_is_decided_in_this_method": true, "net_moment_μB_per_formula_unit": 0.37, "magnetisation_T": 0.071, "site_moments_μB": {"Sc1": 0.18}, "spin_polarisation_at_fermi_level_percent": 11, "list_of_orders": [{"order": "parallel spins", "energy_meV_per_magnetic_atom": 0}, {"order": "no moments", "energy_meV_per_magnetic_atom": 17.8}]}, "structure": {"origin_choice": 2, "cell": {"a": 3.65, "c": 9.279}, "sites": [["Sc", "2c", 0.25, 0.25, 0.0963], ["Sc", "2c", 0.25, 0.25, 0.6456], ["S", "2c", 0.25, 0.25, 0.3696]], "relaxed_in": "r²SCAN", "starting_structure": "a calculated one from the Open Quantum Materials Database"}, "ground_state": {"method": "r²SCAN", "program": "dft", "energy_above_hull_meV_per_atom": 21}, "notes_on_the_results": {"notes": ["By their coarse meshes of k-points, the list's energies can be several meV off.", "Learned potentials relaxed some other structures of this formula and put them higher, and DFT didn't calculate them, so one may still be lower.", "DFT often gives a metal weak moments that the real one lacks, so this one's may not be real.", "This is the lowest state found from seven collinear starts. The list's distances and energies, per magnetic atom, are from rougher runs with fewer k-points, on the structure relaxed from parallel spins. With the two compared states relaxed and with the full k-points, the best other state lies 12.5 meV per magnetic atom higher. The atoms that count as magnetic here are half of the Sc."]}}